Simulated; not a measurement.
{"formula": "Sr4Nb2O9", "space_group": "P6_3/m", "property": "band gap under pressure", "method": {"name": "r²SCAN, from cells of slightly less and more volume with the shape and atoms relaxed, at 0 K", "program": "dft", "known_error": "In our tests of r²SCAN on nine mostly stiff crystals without moments, the gap's dE/d ln V was on average 1.0 eV from the measured one and its dE/dP 7 meV per GPa, though a soft crystal's error per GPa can be many times that."}, "notes": ["The remaining notes are on the crystal's structure and ground state.", "In a wide-gap oxide of Ti, V, Nb, Ta, Mo or W, the gap in r²SCAN is typically 0 to 15% below the measured edge of absorption, by our tests."], "caution": "Some of these results are doubtful; see the notes after them.", "structure": {"cell": {"a": 5.883, "c": 15.692}, "sites": [["Sr", "2a", 0, 0, 0.25], ["Sr", "2b", 0, 0, 0], ["Sr", "4f", "1/3", "2/3", 0.1389], ["Nb", "4f", "1/3", "2/3", 0.6542], ["O", "6h", 0.448, 0.0374, 0.25], ["O", "12i", 0.0826, 0.3501, 0.6032]], "relaxed_in": "r²SCAN", "starting_structure": "a calculated one from the Materials Project"}, "values": {"gap_slope_with_pressure_meV_per_GPa": 1.3, "gap_slope_with_log_volume_eV": -0.12, "least_direct_gap_slope_with_log_volume_eV": -0.71, "hydrostatic_bulk_modulus_GPa": 90.2}, "ground_state": {"method": "r²SCAN", "program": "dft", "energy_above_hull_meV_per_atom": 0, "band_gap_eV": 4.34, "magnetic_order": "none"}, "notes_on_the_results": {"notes": ["With 2% less and more volume (steps of 0.02 in ln V), and the shape and atoms relaxed, the pressure changes by +1.89 and −1.71 GPa, which is a bulk modulus of 90.2 GPa. Each 1% of volume changes a by 0.21% and c by 0.57%.", "The r²SCAN gap changes by +1 meV when squeezed and by −4 meV when stretched, so dE/d ln V is −0.12 eV and dE/dP is 1.3 meV per GPa. The two sides differ, so that slope is rough.", "The least direct gap changes by +13 meV when squeezed and by −15 meV when stretched, so its dE/d ln V is −0.71 eV and its dE/dP is 7.8 meV per GPa.", "A slope of under 1 eV in the volume is within the method's error, so even its sign is unsure.", "The remaining notes are on the crystal's structure and ground state.", "The crystal's relaxation began in space group P-1 with 30 atoms in the primitive cell, and ended within 0.03 Å of the higher symmetry of space group P6_3/m."]}, "run_times": {"this_property": ["r²SCAN relaxation in a fixed cell, 9 runs (30 atoms, 112 k-points): from 28 s (1 step) to 1.7 min (8 steps) on 16 vCPUs (AMD EPYC), summing to 11 min.", "r²SCAN single point with band energies, 3 runs (30 atoms, 24 k-points, bands at 54 k-points): 16 to 19 s each on 16 vCPUs (AMD EPYC), summing to 53 s.", "Together these used 3.1 vCPU-hours."]}}